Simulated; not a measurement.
{"formula": "Nb4RhPt3", "space_group": "C2/m", "property": "relaxed structure and formation energy", "method": {"name": "r²SCAN", "program": "dft", "known_error": "On alloys and other crystals with few anions or none in our tests, it missed measured formation enthalpies by 0.05 eV per atom and volumes by 1.5% on average. Its competing phases and elements may have used any of our builds. Put on one zero, their energies agreed within 0.13 meV per atom in nine of ten, but about one magnetic run in fifty ended in another state."}, "notes": ["A learned potential took the relaxation's first steps, and DFT finished it. No distortion of lower symmetry was looked for, except any that an order of spins or orbitals brings, so the crystal may be unstable against one.", "The values with spin–orbit coupling rest on a further run, with no atom moved. All the others leave it out.", "The hull is built from a list of measured and predicted phases of these elements, in the same method. Most of those were relaxed by a learned potential and then loosely by DFT, which in a few left the potential's cell as it was.", "In our tests the cohesive energies of 22 transition metals missed by 0.4 eV per atom on average, and a compound carries its elements' errors in proportion.", "The states at the Fermi level are averaged over about 0.1 eV.", "A label such as Nb1 counts that element's sites, in the structure's order.", "The formation energy is relative to bcc Nb, fcc Rh and fcc Pt.", "Our list of phases has no other structure of this formula, so none was compared."], "values": {"formation_energy_eV_per_atom": -0.665, "energy_above_hull_meV_per_atom": 0, "cohesive_energy_eV_per_atom": 6.69, "band_gap_eV": 0.0, "states_at_fermi_level_per_eV_per_atom": 0.58, "unenhanced_sommerfeld_coefficient_mJ_per_K2_per_mol_of_atoms": 1.37, "density_g_per_cm3": 13.74, "volume_Å3_per_atom": 16.01, "magnetic_order": "none", "formation_energy_with_spin_orbit_eV_per_atom": -0.661, "band_gap_with_spin_orbit_eV": 0.0, "states_at_fermi_level_with_spin_orbit_per_eV_per_atom": 0.57, "dimensions_of_bonding": 3, "is_polar": false, "nearest_neighbours_Å": {"Nb–Nb": 2.79, "Pt–Pt": 2.81, "Rh–Pt": 2.81}, "neighbours": {"Nb1": "4 Nb (2 at 2.81 and 2 at 2.83 Å), 1 Rh at 2.82 Å and 7 Pt at 2.83 to 2.86 Å [cuboctahedron]", "Nb2": "4 Nb (2 at 2.79 and 2 at 2.81 Å), 5 Pt at 2.82 to 2.86 Å and 3 Rh (2 at 2.83 and 1 at 2.84 Å) [cuboctahedron]", "Rh": "4 Pt at 2.81 Å and 8 Nb (2 at 2.82, 4 at 2.83 and 2 at 2.84 Å) [cuboctahedron]", "Pt1": "4 Pt at 2.81 Å and 8 Nb (2 at 2.84, 4 at 2.85 and 2 at 2.86 Å) [cuboctahedron]", "Pt2": "2 Rh at 2.81 Å, 2 Pt at 2.81 Å and 8 Nb at 2.82 to 2.86 Å [cuboctahedron]"}, "shortest_distances_of_other_pairs_Å": {"Rh–Rh": 3.97}, "lowest_mixture_of_other_formulas": [{"formula": "NbPt", "space_group": "P4/mmm", "share_of_atoms": 0.5, "formation_energy_eV_per_atom": -0.71, "structure_is_by_analogy": true}, {"formula": "Nb2RhPt", "space_group": "P4/mmm", "share_of_atoms": 0.5, "formation_energy_eV_per_atom": -0.609, "structure_is_from": "Alexandria"}], "energy_above_that_mixture_meV_per_atom": -5}, "structure": {"cell": {"a": 9.036, "b": 3.971, "c": 7.946, "beta": 116.09}, "sites": [["Nb", "4i", 0.2481, 0, 0.3725], ["Nb", "4i", 0.252, 0, 0.8774], ["Rh", "2a", 0, 0, 0], ["Pt", "2c", 0, 0, 0.5], ["Pt", "4i", 0.4997, 0, 0.7499]], "relaxed_in": "r²SCAN", "before_relaxation": {"source": "a calculated one from the Open Quantum Materials Database", "space_group": "C2/m", "cell": {"a": 9.081, "b": 3.985, "c": 8.006, "beta": 116.16}, "sites": [["Nb", "4i", 0.2484, 0, 0.3728], ["Nb", "4i", 0.252, 0, 0.8772], ["Rh", "2a", 0, 0, 0], ["Pt", "2c", 0, 0, 0.5], ["Pt", "4i", 0.4999, 0, 0.75]]}}, "notes_on_the_results": {"notes": ["The relaxed crystal is itself among the listed phases, one from OQMD.", "No lower state came from starting with parallel or opposed spins."]}, "run_times": {"relaxation_and_ground_state": ["The learned potential PET-MAD, first guess at the structure, which DFT may not use (8 atoms): 16 s on 4 vCPUs (AMD EPYC).", "r²SCAN single point, 9 runs (8 atoms): from 9 s (81 k-points, spin-polarised) to 33 s (288 k-points, spin-polarised, light settings) on 4 vCPUs (AMD EPYC), summing to 3.0 min.", "r²SCAN single point, 3 runs: from 11 s (8 atoms, 800 k-points) to 17 s (16 atoms, 160 k-points, spin-polarised, light settings) on 16 vCPUs (AMD EPYC), summing to 42 s.", "r²SCAN relaxation, 2 runs (8 atoms): 11 s (288 k-points, 6 steps) and 16 s (800 k-points, 4 steps) on 16 vCPUs (AMD EPYC).", "r²SCAN single point with band energies (8 atoms, 400 k-points, bands at 482 k-points): 15 s on 16 vCPUs (AMD EPYC).", "r²SCAN single point with density of states (8 atoms, 189 k-points, 1,512-point k-mesh for the density of states): 19 s on 16 vCPUs (AMD EPYC).", "r²SCAN+SOC single point with density of states (8 atoms, 189 k-points, 1,512-point k-mesh for the density of states): 40 s on 16 vCPUs (AMD EPYC).", "Together these used 51 vCPU-minutes."]}}